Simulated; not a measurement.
{"material": "amorphous Si₄₇Y₂₁Al₂₀Ge₁₂ oxide", "family": "silicate glasses and oxynitrides", "design": {"base": "Si", "second": "Al", "second_percent": 20, "third": "Ge", "third_percent": 12, "fourth": "Y", "fourth_percent": 21, "nitrogen": 0}, "nominal_atomic_percent": {"Al": 7.16, "Ge": 4.29, "O": 64.22, "Si": 16.82, "Y": 7.51}, "method": "One cell of this glass, which learned potentials quenched from the melt and DFT then relaxed. One cell's values scatter about the glass's. Springs kept the hot anions from pairing. So fast a quench leaves more disorder than a real glass has, and the composition may really crystallise or unmix. VASP then calculated the cells in r²SCAN+rVV10 at one k-point, without spin. A cell counts as relaxed if no force is over 0.15 eV/Å. A learned potential proposes how the ions follow a strain or a field, and directions in which it slides are pinned. That can leave one cell's modulus a fifth too high. The moduli are Voigt's averages, an upper bound. Neighbours are counted within 1.32 times the cation's usual distance to its three nearest anions, and their means are over the cations. The mean bond length averages each kind of bond's median. The formation energy is from the elements' crystals and molecules, whose runs had their own cutoff and k-meshes, with no correction. The electrons' responses are plain r²SCAN's. The spectrum is of independent electrons on a finer mesh, with the empty bands raised by HSE06's shift. Tauc's line is fitted where α is 30,000 to 200,000 per cm, and no gap is given where it ends well below the cells' lowest transitions. The index is at 633 nm, from ε∞ in a finite field, with that spectrum's dispersion.", "check_against_measurements": {"summary": "Against measurements on dense films and bulk glasses of oxides and oxynitrides, this method's mean error, and its root-mean-square error in a change, were: density 1% low and 5% (45 cases); Young's modulus 18% low and 21% (29 cases); index 1% high and 3% (34 cases); dielectric constant κ 3% low and 37% (76 cases); Tauc gap 13% low and 23% (31 cases, and 1 with no value). Over amorphous materials of all sorts, they were 1% high and 2% for 50 bond lengths, and 1% high and 13% for 53 coordination numbers. No formation energy or thermal conductivity was compared.", "properties": {"density": {"bar": "met", "least_change_taken_as_resolved": "12%"}, "Young's modulus": {"bar": "missed, with an error in a change of 21% (23% among films), against a bar of 11% and 64% for predicting no change", "least_change_taken_as_resolved": "26%"}, "refractive index": {"bar": "missed, with an error in a change of 4.1% among films, against a bar of 3.5% and 19% for predicting no change", "least_change_taken_as_resolved": "7%"}, "dielectric constant κ": {"bar": "missed, with an error in a change of 37% (45% among films), against a bar of 15% and 90% for predicting no change", "least_change_taken_as_resolved": "45%"}, "Tauc gap": {"bar": "missed, with an error in a change of 23%, against a bar of 9% and 39% for predicting no change", "least_change_taken_as_resolved": "26%"}, "mean bond length": {"bar": "missed, with an error in a change of 2.7% among films, against a bar of 2% and 22% for predicting no change", "least_change_taken_as_resolved": "4%"}, "mean coordination number": {"bar": "missed, with an error in a change of 13% (15% among films), against a bar of 10% and 69% for predicting no change", "least_change_taken_as_resolved": "17%"}}}, "atoms_in_the_cell": {"Al": 6, "Ge": 4, "O": 63, "Si": 17, "Y": 8}, "density_g_per_cm3": 3.47, "youngs_modulus_gpa": 83.166, "mean_coordination": 4.714, "mean_bond_length_angstrom": 1.881, "formation_energy_ev_per_atom": -3.047, "static_dielectric_constant": 7.998, "refractive_index": 1.676, "tauc_gap_ev": 5.991, "bulk_modulus_gpa": 59.066, "shear_modulus_gpa": 32.864, "electronic_dielectric_constant": 2.763, "hse06_gap_between_levels_at_gamma_ev": 5.221, "failures": [], "structure_from_the_learned_potential": {"cubic_cell_side_angstrom": 10.853, "positions_angstrom": {"Al": [[0.165, 4.564, 1.007], [1.933, 6.049, 9.231], [1.413, 0.303, 5.936], [1.332, 0.69, 9.449], [3.751, 1.753, 4.498], [5.348, 1.256, 1.412]], "Ge": [[2.265, 2.291, 1.418], [9.874, 1.283, 7.984], [10.089, 3.781, 6.111], [6.312, 10.718, 4.263]], "O": [[2.715, 9.941, 3.515], [10.467, 5.611, 2.264], [9.184, 10.41, 1.184], [6.249, 7.15, 2.5], [0.924, 3.735, 5.7], [2.864, 3.324, 0.138], [9.735, 3.672, 0.032], [10.545, 8.752, 10.56], [7.76, 6.978, 6.565], [0.534, 0.084, 4.415], [4.698, 3.401, 4.544], [4.965, 0.635, 5.177], [2.417, 9.774, 6.348], [6.102, 7.054, 8.784], [10.38, 1.096, 9.661], [5.651, 1.507, 7.95], [7.064, 0.987, 0.98], [2.705, 1.487, 5.826], [6.907, 9.268, 0.469], [5.065, 0.059, 2.66], [8.749, 6.726, 3.92], [7.019, 4.099, 3.702], [7.164, 1.471, 4.164], [9.089, 7.803, 1.571], [4.64, 8.429, 6.982], [0.732, 7.299, 8.632], [8.737, 2.622, 2.342], [9.658, 9.133, 6.321], [0.447, 9.429, 2.15], [4.591, 5.126, 2.583], [4.368, 8.795, 9.552], [0.573, 0.779, 7.414], [3.848, 9.406, 1.205], [7.219, 3.404, 9.29], [1.665, 6.304, 5.948], [2.777, 1.549, 8.885], [4.42, 1.314, 10.849], [7.146, 9.768, 5.639], [7.987, 5.536, 1.363], [8.504, 0.521, 7.292], [9.152, 3.049, 4.897], [7.432, 9.95, 3.026], [3.376, 4.34, 6.487], [8.481, 6.655, 9.252], [3.237, 1.971, 2.801], [9.737, 3.016, 7.696], [4.647, 3.526, 9.203], [9.813, 5.366, 6.727], [4.579, 6.958, 0.6], [5.659, 2.94, 1.899], [5.122, 5.983, 5.275], [0.853, 5.394, 10.504], [5.956, 3.976, 6.935], [7.73, 9.022, 8.14], [2.188, 7.753, 10.646], [1.449, 0.986, 0.497], [0.954, 8.254, 4.392], [3.51, 6.502, 8.589], [0.794, 3.144, 1.874], [1.643, 9.865, 9.228], [3.651, 7.636, 2.986], [1.369, 4.755, 8.113], [5.134, 9.096, 4.16]], "Si": [[5.958, 3.035, 8.314], [4.74, 6.695, 2.254], [1.095, 9.655, 3.629], [8.026, 2.752, 3.789], [7.527, 10.346, 1.451], [4.849, 4.533, 5.904], [9.051, 6.327, 2.378], [1.842, 4.815, 6.552], [5.488, 3.92, 3.169], [1.014, 8.49, 9.68], [3.704, 8.292, 0.083], [8.306, 9.815, 6.815], [7.589, 7.389, 8.089], [4.609, 7.652, 8.379], [3.718, 2.417, 9.904], [10.082, 9.03, 1.201], [4.12, 9.448, 2.842]], "Y": [[10.025, 5.04, 8.977], [3.059, 7.961, 5.361], [6.723, 7.512, 4.721], [10.198, 1.617, 0.998], [4.148, 0.122, 7.205], [7.561, 3.482, 0.573], [10.284, 7.236, 5.614], [7.016, 7.239, 0.218]]}}, "structure_relaxed_by_dft": {"cubic_cell_side_angstrom": 10.823, "positions_angstrom": {"Al": [[0.17, 4.548, 1.017], [1.908, 6.038, 9.206], [1.386, 0.308, 5.916], [1.337, 0.707, 9.408], [3.735, 1.75, 4.491], [5.328, 1.258, 1.414]], "Ge": [[2.282, 2.291, 1.404], [9.829, 1.273, 7.983], [10.065, 3.766, 6.092], [6.288, 10.681, 4.258]], "O": [[2.695, 9.934, 3.499], [10.444, 5.586, 2.28], [9.147, 10.373, 1.17], [6.219, 7.125, 2.493], [0.93, 3.721, 5.671], [2.872, 3.345, 0.129], [9.717, 3.641, 0.049], [10.508, 8.754, 10.493], [7.755, 6.966, 6.548], [0.501, 0.086, 4.394], [4.687, 3.39, 4.537], [4.934, 0.626, 5.168], [2.39, 9.746, 6.324], [6.081, 7.014, 8.758], [10.352, 1.087, 9.654], [5.633, 1.503, 7.923], [7.039, 0.982, 0.979], [2.673, 1.491, 5.804], [6.86, 9.229, 0.472], [5.061, 0.045, 2.643], [8.723, 6.72, 3.922], [7.005, 4.1, 3.706], [7.112, 1.477, 4.152], [9.071, 7.772, 1.556], [4.638, 8.403, 6.95], [0.728, 7.293, 8.568], [8.715, 2.614, 2.338], [9.645, 9.14, 6.327], [0.456, 9.408, 2.117], [4.556, 5.105, 2.572], [4.358, 8.774, 9.514], [0.566, 0.781, 7.407], [3.815, 9.384, 1.196], [7.261, 3.384, 9.232], [1.677, 6.278, 5.931], [2.776, 1.576, 8.844], [4.413, 1.323, 10.811], [7.115, 9.739, 5.642], [7.965, 5.512, 1.371], [8.446, 0.53, 7.298], [9.129, 3.0, 4.9], [7.43, 9.919, 3.031], [3.382, 4.306, 6.494], [8.46, 6.622, 9.24], [3.266, 1.961, 2.783], [9.717, 3.003, 7.68], [4.683, 3.536, 9.181], [9.779, 5.35, 6.711], [4.548, 6.934, 0.593], [5.656, 2.935, 1.896], [5.097, 5.971, 5.254], [0.828, 5.392, 10.479], [5.973, 3.97, 6.901], [7.707, 8.99, 8.141], [2.167, 7.73, 10.594], [1.467, 0.99, 0.479], [0.941, 8.224, 4.368], [3.49, 6.477, 8.561], [0.814, 3.136, 1.887], [1.667, 9.854, 9.185], [3.619, 7.617, 2.976], [1.358, 4.732, 8.096], [5.11, 9.064, 4.15]], "Si": [[5.982, 3.028, 8.276], [4.706, 6.673, 2.246], [1.079, 9.629, 3.609], [8.0, 2.741, 3.784], [7.495, 10.308, 1.448], [4.844, 4.515, 5.887], [9.029, 6.306, 2.383], [1.847, 4.789, 6.54], [5.475, 3.916, 3.162], [1.009, 8.484, 9.616], [3.681, 8.273, 0.071], [8.272, 9.792, 6.815], [7.57, 7.358, 8.077], [4.594, 7.621, 8.347], [3.725, 2.436, 9.862], [10.054, 9.004, 1.174], [4.098, 9.428, 2.832]], "Y": [[9.966, 4.985, 8.963], [3.05, 7.936, 5.346], [6.709, 7.496, 4.708], [10.181, 1.597, 1.018], [4.131, 0.111, 7.198], [7.542, 3.458, 0.562], [10.266, 7.23, 5.634], [6.992, 7.204, 0.226]]}}, "run_times": ["melt and quench on the learned potential PET-MAD-S 1.6 (with VASP's single points, to correct its pressure), 6 runs (98 to 103 atoms): 3,943 to 10,395 s each on 4 vCPUs (AMD EPYC, Intel Xeon).", "r²SCAN+rVV10 relaxation in VASP, 6 runs (98 to 103 atoms): 509 to 1,114 s each on 16 vCPUs (AMD EPYC, Intel Xeon).", "r²SCAN response to a field in VASP, 4 runs (98 to 103 atoms): 2,013 to 3,446 s each on 16 vCPUs (AMD EPYC).", "r²SCAN+rVV10 force constants in VASP, 4 runs (98 to 103 atoms): 958 to 1,569 s each on 16 vCPUs (AMD EPYC, Intel Xeon).", "r²SCAN+rVV10 elastic constants in VASP, 6 runs (98 to 103 atoms): 1,309 to 3,438 s each on 16 vCPUs (AMD EPYC, Intel Xeon).", "HSE06 levels in VASP, 4 runs (98 to 103 atoms): 215 to 365 s each on 16 vCPUs (AMD EPYC).", "r²SCAN optical spectrum in VASP, 4 runs (98 to 103 atoms): 585 to 1,082 s each on 16 vCPUs (AMD EPYC, Intel Xeon)."]}